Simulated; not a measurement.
{"film": "amorphous Ga–Zn oxide (Ga:Zn = 1:5)", "defect": "one Cl in place of an O", "series": "Cl atoms in place of O in amorphous Ga–Zn oxide (Ga:Zn = 1:5), from site to site", "method": "Plane-wave PAW DFT in our DFT code, at the one k-point (¼, ¼, ¼) and at the film's own fixed lattice. r²SCAN found the structures, with the middle of a smooth cutoff at 330 eV in the searches and then at 540 eV. HSE06, DD-PBE0 and HISS are single points at those structures, at 510 eV. DD-PBE0 has 1/ε∞ = 0.288 of exact exchange, by the film's calculated ε∞, and HISS is a double range-separated hybrid. An even number of electrons was relaxed without spin, and then tested for a lower magnetic state in r²SCAN, but not in the hybrids. \"HSE06, relaxed\" is no single point, but has each structure converged again in HSE06. At each charge DFT relaxed starting structures about the site. Where a first round of those gave a form of the wanted sort, with an even number of electrons, a learned potential proposed more. The lowest form of that sort was taken, which needn't be the lowest in the cell. Where hops were searched, it then settled, step by step, into any lower minimum that it reaches with its charge kept, either over less than 0.2 eV or, if that minimum is no hop away, by a way no higher than its lowest hop. The film wasn't annealed about it. At +1 it's the ion Cl⁻ at the chosen O's site, or within 2.5 Å of it. At −1, r²SCAN searched for a form that traps two further electrons on metals, of which one lies within 4.2 Å of that site or of the ion. Where there is none, or the level (+1/−1) lies over the conduction edge, it's a shallow donor as far as this search shows, and any such trap is at most metastable. Its starts had the ion at or beside its site, so that form and level are for an ion that has had no time to diffuse away. Parting into a neutral vacancy and a distant ion is often lower, and is estimated apart, where both were calculated. That adds the vacancy's formation energy to that of the added ion that is its cell's lowest in r²SCAN, with no interaction or barrier. Charge 0 wasn't searched, since all three traps of one electron that we tested gave it to the band in a larger cell. A formation energy has the Fermi level at the same method's conduction edge, counts Cl from ½Cl₂ and O from ½O₂ at rest, and has Kumagai and Oba's correction for a charge's images. A level (q/q′) is the Fermi level at which those charges' lowest forms tie. Unless they say otherwise, levels are counted from the same method's conduction edge in the perfect cell, with its atoms at rest, so a positive one is in the band. The valence edge is that cell's highest filled level, and a level under it means that the holes would rather be in the band. Two charges' forms may lie at different places, and what is calculated from both then includes the energy of that move. The edges are from a 2×2×2 mesh through Γ. Electrons that spread over more than a quarter of the atoms are the band's, and give no value. Atoms' charges and spins, lengths and harmonic wavenumbers are r²SCAN's, the last with all but the defect's own atoms held. A free energy adds the ideal gases, those atoms' modes and an O₂'s spin states, less the chosen O's three modes for each O of the film that those atoms include or replace, and no other change in the film's vibrations or edges. To see whether the glass itself had relaxed, each of r²SCAN's forms was undone and relaxed, which can miss a gain. A form one hop away wasn't, and may include one. It's the end of a hop that was recorded, and others may end lower. In, Ga and Zn count as bonded to O, F or N within 2.65, 2.35 and 2.5 Å, and to Cl within 0.35 more. Two anions are bonded within 2.1 Å, or 2.3 with Cl. A metal's count of O leaves out an added O₂. Its bond to O is broken or made if it passes that length by 0.15 Å on both sides. Coordinates are in Å from the middle of the defect's anions, or from the O that has most of a lone hole, as are a form's distances to the chosen site and to other forms. The film's change leaves out any atom that is added or taken out, with its bonds.", "film's_making": "The film is modelled by 7 cubic, periodic and stoichiometric cells of 150 atoms, with no surface and no hydrogen of their own. A learned potential cooled each from a melt, at 30 K/ps from 1,900 to 700 K, at no pressure. Most compositions were cooled more slowly, but those like this one then tend to crystallise. 1 more of this film's cells was dropped for beginning to crystallise. r²SCAN relaxed the cells to zero pressure, though a cube keeps a shear stress of about 1 GPa, and aged them: it put a vacancy (neutral, and +2) or a proton at each O, or a hydride beside each metal atom, relaxed, undid that and relaxed again, and kept any form that was over 0.04 eV lower with no O–O or metal–metal bond. A wider search can still find lower ones. A sputtered or ALD film isn't made so, and its structure may differ.", "known_errors": "At 30 sites of ten such defects in three compositions, r²SCAN's search was repeated with up to twice the starts and other random shakes. Of their 55 forms, 51 kept their energy within 0.05 eV. The other four differed by 0.3 to 0.5 eV (20 to 35% of r²SCAN's mean gap), two each way, so a search can miss a lower form. The two that fell were among the five traps beside F or Cl, so the level (+1/−1) may well be too high, there by 0.15 eV. In cells four times as large, relaxed again in r²SCAN at the lower cutoff and with no new search, 55 formation energies moved by 0.13 eV, and 39 levels by 0.12 (root mean squares; both about 9% of that gap). Those of charged added O, of two holes and of two trapped electrons moved by up to 0.5. At the same structures, 16 r²SCAN levels differed in VASP by 0.04 eV, and 47 formation energies by 0.08 (root mean squares; 3 and 6% of that gap). At 15 sites this defect's formation energy at +1 was higher there, by 0.13 eV (9%) on average, for a reason that we haven't traced. From each method's conduction edge, 27 two-electron levels of added O, and of N, F or Cl in an O's place, lay on average 0.60 eV higher in r²SCAN than in the RPA with G₀W₀'s edge, and 0.42 higher in HSE06 (20 and 14% of G₀W₀'s gap). DD-PBE0's and HISS's differed from the RPA's by 2 and 4% of it (root mean squares).", "lab_check": "No energy or level of this defect in an amorphous film was compared with a measurement, so those and their trends with composition are unchecked. In crystals, the enthalpies of making ZnCl₂, GaCl₃ and InCl₃ from their metals' oxides and Cl₂, with O₂ given off, were compared with measured ones, at 298 K and with r²SCAN's harmonic modes. HSE06's were 0.06 eV off for each Cl (a root mean square; 25% of these small enthalpies), within our bar of 0.2 eV, r²SCAN's 28%, DD-PBE0's 24% and HISS's 9%. HSE06's changes between metals were off by 12% of the measured changes, within our bar of 50%. None has dispersion, which would lower these open crystals, so errors may cancel there. HSE06's gap of amorphous InGaZnO₄ is 21% under measured ones, and DD-PBE0's and HISS's are 8 to 9% over.", "cell": {"atoms": "Ga12 Zn60 O78", "side_Å": 12.24, "film's_density_g/cm³": 5.27}, "site": "cell 6, site 100 (GaZn2), an O that was chosen at random, apart from its cell's others, though its defect then led to a lower form of the cell", "that_O_in_the_perfect_film": {"its_metals_(and_how_many_O_each_has)": "Ga at 1.81 Å (4 O), Zn at 1.93 Å (4 O), Zn at 1.96 Å (5 O)", "Bader_charge_e": -1.3, "electron's_potential_energy_over_the_mean_at_O_eV": 0.75, "atoms_within_3.5_Å_of_it_xyz": "O 0.00 0.00 0.00; Ga -1.50 -0.68 -0.74; Zn -0.46 1.60 0.98; Zn 1.39 -1.36 0.25; Zn 1.24 -0.80 -2.47; O -2.55 0.76 -1.12; O -0.91 -1.53 -2.30; O 2.66 -0.58 -1.07; O 1.85 -1.05 2.17; O 0.26 -3.04 0.10; O 0.45 1.46 2.72; O -2.57 -1.77 0.35; O 0.19 3.27 0.16; O -2.23 1.88 1.72; Ga 2.15 0.76 2.54; O 2.82 1.69 1.16"}, "cell's_gap_eV": {"r²SCAN": 1.2, "HSE06": 2.39, "DD-PBE0": 3.46, "HISS": 3.29, "HSE06, relaxed": 2.42}, "calculated_static_permittivity_in_the_correction": 11.1, "charges": [{"charge": "+1", "starting_structures": "23", "it_is": "a chloride ion", "its_anions": [{"atom": "Cl", "its_metals_(and_how_many_O_each_has)": "Zn at 2.32 Å (3 O), Zn at 2.39 Å (4 O), Zn at 2.76 Å (3 O)", "Bader_charge_e": -0.64}], "from_the_chosen_site_Å": 0.32, "film's_change": {"furthest_move": "Ga by 1.69 Å", "move_over_0.5_Å": "1 Ga, 3 O and 4 Zn", "bonds_broken": "3 Zn–O", "bonds_made": "1 Ga–O and 2 Zn–O"}, "atoms_within_3.5_Å_xyz": "Cl 0.00 0.00 0.00; Zn -0.41 1.77 1.44; Zn 1.71 -1.60 0.51; Zn 1.64 -0.56 -2.15; O -2.72 0.65 -0.66; O 2.93 -0.65 -0.74; O -1.75 -1.73 -1.93; O 0.40 -3.13 0.37; Ga -3.02 -1.14 -0.76; O 0.34 3.26 0.48; O 1.99 -1.13 2.42; O 0.52 1.35 3.06", "its_own_atoms'_wavenumbers_cm⁻¹": [252, 196, 102], "formation_energy_eV": {"r²SCAN": 0.51, "HSE06": 0.88, "DD-PBE0": 1.28, "HISS": 1.25, "HSE06, relaxed": 0.89}, "of_which_the_images'_correction_in_r²SCAN_eV": 0.11, "to_add_for_a_free_energy_eV": {"against": "1 bar of Cl₂ and 0.2 bar of O₂"}}, {"charge": "−1", "starting_structures": "44, of which 23 shared their charge with a band, or had no bond to hold it", "it_is": "a chloride ion, with two electrons trapped near it", "its_anions": [{"atom": "Cl", "its_metals_(and_how_many_O_each_has)": "Ga at 2.35 Å (2 O), Zn at 2.47 Å (3 O), Zn at 2.63 Å (4 O)", "Bader_charge_e": -0.67}], "trapped_electrons": {"of_the_highest_filled_level": "Ga with 2 O has 20% (and gains 0.85 e), Zn with 3 O has 15% (and gains 0.34 e)", "closest_of_those_metals": "Ga–Zn at 2.37 Å, against 3.25 in the perfect film"}, "from_the_chosen_site_Å": 1.55, "film's_change": {"furthest_move": "Zn by 1.41 Å", "move_over_0.5_Å": "3 Zn, 1 Ga and 4 O", "bonds_broken": "1 Ga–O and 2 Zn–O", "bonds_made": "6 Zn–O"}, "atoms_within_3.5_Å_xyz": "Cl 0.00 0.00 0.00; Ga 0.53 0.30 -2.27; Zn 0.44 2.42 0.21; Zn -2.08 -0.92 1.33; O -0.47 -1.29 2.49; Zn -2.46 1.41 -0.55; O -0.49 1.84 -2.24; Zn -0.59 -2.84 -0.49; Zn 1.49 -1.36 2.21; O -1.38 2.56 0.79; O 1.31 -2.58 -0.88; O -2.33 -1.92 -0.44; Zn 2.72 -1.08 -0.87; O 1.51 2.03 1.78; O 2.88 -0.55 1.07; O -0.62 -0.93 -3.15; O -3.20 0.65 1.20", "its_own_atoms'_wavenumbers_cm⁻¹": [260, 206, 156], "trapped_electrons'_Kohn–Sham_level_from_the_conduction_edge_eV": {"r²SCAN": -0.34, "HSE06": -1.09, "DD-PBE0": -2.05, "HISS": -1.66, "HSE06, relaxed": -1.1}, "formation_energy_eV": {"r²SCAN": 2.52, "HSE06": 2.44, "DD-PBE0": 2.0, "HISS": 2.36, "HSE06, relaxed": 2.42}, "of_which_the_images'_correction_in_r²SCAN_eV": 0.07, "to_add_for_a_free_energy_eV": {"against": "1 bar of Cl₂ and 0.2 bar of O₂"}}], "between_the_charges'_forms_in_r²SCAN_Å": {"+1 and −1": 1.7}, "levels_from_the_conduction_edge_eV": {"(+1/−1)": {"r²SCAN": 1.0, "HSE06": 0.78, "DD-PBE0": 0.36, "HISS": 0.56, "HSE06, relaxed": 0.77}}, "stablest_of_these_charges_at_the_conduction_edge,_before_any_hop": {"r²SCAN": "+1", "HSE06": "+1", "DD-PBE0": "+1", "HISS": "+1", "HSE06, relaxed": "+1"}, "those_methods_agree_on_it": true, "notes": ["Adding this defect and undoing it lowered the cell by 1.30 eV in r²SCAN, so the search began again from the lower cell, in which the chosen O may have moved, and all values are counted from that.", "At charge −1, in r²SCAN, the highest filled level lies within 0.55 eV of the conduction edge, so in a larger cell the band may take its electrons.", "At charge −1, the film doesn't go back once the defect is undone, but in r²SCAN stays 0.27 eV over where it began.", "In r²SCAN, HSE06, DD-PBE0, HISS and relaxed HSE06 it's a shallow donor here, unless the ion can leave its site behind, and this form at −1 is at most metastable."], "note_on_the_runs": "A run of rough relaxations has up to four, with the time of all and the steps of the longest.", "run_times": ["rough r²SCAN relaxations of a search, in our DFT code, 109 runs (150 atoms): 62 to 2,488 s each on 4 vCPUs (AMD EPYC, AMD EPYC 9755, Intel Xeon).", "relaxations with a learned potential, and not DFT, 3 runs (150 atoms): 4 to 5 s each on one shared H100.", "r²SCAN relaxation and single point, in our DFT code, 9 runs (150 atoms): 117 to 641 s each on 8 vCPUs (AMD EPYC, AMD EPYC 9755, Intel Xeon).", "single points in HSE06, DD-PBE0, HISS, with the search for lower states, in our DFT code, 5 runs (150 atoms): 34 to 56 s each on one H100.", "HSE06 relaxation and single point, in our DFT code, 5 runs (150 atoms): 21 to 36 s each on one H100.", "r²SCAN force constants by finite differences, in our DFT code, 6 runs (150 atoms): 136 to 295 s each on 8 vCPUs (AMD EPYC, AMD EPYC 9755, Intel Xeon).", "the molecule Cl₂ in each method, with its modes, in our DFT code (2 atoms): 319 s on 8 vCPUs (Intel Xeon).", "the molecule O₂ in each method, in our DFT code (2 atoms): 270 s on 8 vCPUs (AMD EPYC).", "single points in r²SCAN, HSE06, DD-PBE0, HISS, with the search for lower states, in our DFT code (150 atoms): 112 s on one H100.", "single points in HSE06, with the search for lower states, in our DFT code (150 atoms): 33 s on one H100."]}